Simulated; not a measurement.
{"formula": "Sc4Pt5Cu", "space_group": "P4/mmm", "property": "optical response and colour of a metal", "method": {"name": "r²SCAN", "program": "dft", "known_error": "In our tests on 21 metals, its reflectance near 633 nm missed the measured one by 4 percentage points in the median, but by 19 to 28 in copper, TiN and AuAl₂, and in an earlier test by 38 in VN."}, "notes": ["The spectrum is that of independent particles, without local fields or spin–orbit coupling. The free electrons' damping isn't calculated, but taken as 0.1 eV. The transitions between bands are smeared by 0.1 eV, and their lifetimes, which would smooth peaks and dips, are left out.", "A reflectance is a flat surface's at normal incidence, and the colour is that of its mirror reflection in daylight. They and ε are means over polarisations. The film is free-standing and has that mean ε, and the sunlight is AM1.5G. The sphere is far smaller than the wavelength, and a value for a range is a mean over photon energy. The dip is the lowest clear local minimum from 390 to 750 nm, and its place is only rough.", "The lowest plasmon is taken as the first energy at which ε₁ rises through zero with an ε₂ under 2, or under 5 if that zero is sharp. The strongest peak of energy loss can lie far higher. Over 8 eV ε₁ often grazes zero, so the plasmon can be many eV wide, and another zero could have counted. Its energy hasn't been tested against measurement."], "structure": {"cell": {"a": 3.368, "c": 14.766}, "sites": [["Sc", "2g", 0, 0, 0.1055], ["Sc", "2g", 0, 0, 0.3177], ["Pt", "1c", 0.5, 0.5, 0], ["Pt", "2h", 0.5, 0.5, 0.2065], ["Pt", "2h", 0.5, 0.5, 0.409], ["Cu", "1b", 0, 0, 0.5]], "relaxed_in": "r²SCAN", "starting_structure": "a calculated one from the Alexandria database"}, "values": {"unscreened_plasma_energy_of_free_electrons_eV": 5.55, "least_unscreened_plasma_energy_over_polarisations_eV": 3.19, "polarisation_of_plasmon_and_onset": "across c", "lowest_plasmon_eV": 11.78, "interband_onset_eV": null, "reflectance_percent": {"450 nm": 38, "550 nm": 44, "633 nm": 49, "650 nm": 51}, "permittivity_at_633_nm": {"ε1": -2.3, "ε2": 11}, "dip_in_reflectance": {"wavelength_nm": 410, "reflectance_percent": 34}, "interband_ε2": {"0.5 eV": 33, "0.75 eV": 30, "1 eV": 26, "1.25 eV": 18, "1.5 eV": 14, "2 eV": 11, "3 eV": 8.8, "5 eV": 13}, "plasmonic_quality_−ε1/ε2_at_633_nm": 0.2, "colour_CIELAB": {"L*": 72, "a*": 0, "b*": 6, "C*": 6}, "sunlight_absorbed_by_an_opaque_piece_percent": 41, "daylight_through_a_10_nm_film_percent": 37, "width_of_hyperbolic_range_eV": 0.0, "absorption_of_a_small_sphere_in_water_um2_per_um3": {"400 to 700 nm": 21, "700 to 1350 nm": 7.1}, "mean_interband_ε2_from_800_to_2500_nm": 23}, "ground_state": {"method": "r²SCAN", "program": "dft", "energy_above_hull_meV_per_atom": 29, "magnetic_order": "none"}, "notes_on_the_results": {"notes": ["The free electrons' plasma energy is 5.55 eV (6.4 across c and 3.2 along c). The plasmon is given for light polarised across c, where the crystal conducts best. That polarisation's ε₁ first rises through zero at 2.40 eV, but with an ε₂ of 9.8 that is too damped to count as a plasmon. The lowest zero that is sharp, or has little loss, is the plasmon at 11.78 eV.", "Up to 8 eV, the mean ε₂ of the transitions between bands has a local peak of 15 at 4.8 eV. For light polarised across c, the ε₂ of the transitions between bands is already over 1 at 0.3 eV, the lowest energy that is looked at, so no onset is given. A clear window, in which it stays under 1 just above the plasmon, is looked for only where the plasmon lies under 5 eV.", "At 633 nm, depending on the polarisation, it reflects 48% across c and 50% along c, a contrast of 2 points.", "Between 0.5 and 5 eV, a small sphere of it in water absorbs with its most prominent peak at 2.80 eV, where its cross-section for each volume is 25 μm² per μm³ and ε is 1.6 + 8.2i. By 5 eV that cross-section has risen further, to 40. The sphere's plasmon needs ε₁ near −3.5 and a small ε₂.", "From 4.30 eV to 4.87 eV, ε₁ is negative for one polarisation and positive for another, and that is the widest of several such stretches. But to count as hyperbolic it has to be larger in size than ε₂ in both, and no such range is 0.05 eV wide. Within that stretch it comes nearest at 4.75 eV, where ε is 2.3 + 16i across c and −1.9 + 13i along c."]}, "run_times": {"this_property": ["r²SCAN single point with independent-particle optics (10 atoms, 324 k-points, 162-point k-mesh for the optics, 178 bands, k·p interpolation between the k-points): 2.0 min on 4 vCPUs (AMD EPYC)."]}}